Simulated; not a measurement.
{"formula": "Ca2FeN2", "space_group": "Pnma", "property": "Bader charges", "method": {"name": "r²SCAN, with Bader's analysis of the density", "program": "our DFT code", "known_error": "In our tests on over 100 crystals, our DFT code's and VASP's mean charges of an element differed by 0.01 e in the median, and by about 0.3 e at most, in perchlorates, where our DFT code's match a calculation with all the electrons."}, "notes": ["Sites are numbered by element in the order of the structure's list, and are given only where an element's atoms differ by 0.05 e or more.", "A Bader charge is not an oxidation state: in a salt it's usually smaller, and in an alloy it also counts how the atoms share the space.", "Our own script averages the atoms' charges, and gives any maximum of the density on a bond between two like atoms of a non-metal or metalloid to those atoms.", "The remaining notes are on the crystal's structure and ground state.", "r²SCAN can choose the wrong magnetic order, or give one to a crystal that really has none."], "caution": "The crystal's structure or ground state is in some doubt; see the notes after the results.", "values": {"mean_charges_e": {"Ca": 1.41, "Fe": 0.66, "N": -1.74}, "charges_of_unlike_sites_e": {"N1": -1.77, "N2": -1.71}, "mean_basin_volumes_Å3": {"Ca": 13.5, "Fe": 17.0, "N": 17.6}}, "structure": {"cell": {"a": 6.488, "b": 4.857, "c": 10.064}, "sites": [["Ca", "4c", 0.0574, 0.25, 0.1879], ["Ca", "4c", 0.1502, 0.25, 0.5629], ["Fe", "4c", 0.2188, 0.25, 0.8505], ["N", "4c", 0.3016, 0.25, 0.0248], ["N", "4c", 0.4503, 0.25, 0.7302]], "relaxed_in": "r²SCAN", "starting_structure": "a calculated one from the Alexandria database"}, "ground_state": {"method": "r²SCAN", "program": "our DFT code", "energy_above_hull_meV_per_atom": 88, "magnetic_order": "antiferromagnetic"}, "notes_on_the_results": {"notes": ["The remaining notes are on the crystal's structure and ground state.", "The crystal lies 88 meV per atom above another structure of this formula, one from the Materials Project in space group C2/m.", "Without a U, the gap in r²SCAN of a compound with moments on an open d shell can be several times too narrow."]}, "run_times": {"this_property": ["Our DFT code, r²SCAN single point with Bader charges (40 atoms, 72 k-points, spin-polarised): 69 s on 16 vCPUs (AMD EPYC)."]}}